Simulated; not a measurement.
{"formula": "K3CeBi3Se8", "space_group": "R-3m", "property": "band gap under pressure", "method": {"name": "r²SCAN+rVV10, from cells of slightly less and more volume with the shape and atoms relaxed, at 0 K", "program": "dft", "known_error": "In our tests of r²SCAN on nine mostly stiff crystals without moments, the gap's dE/d ln V was on average 1.0 eV from the measured one and its dE/dP 7 meV per GPa, though a soft crystal's error per GPa can be many times that."}, "notes": ["The slopes leave out spin–orbit coupling, which can change them.", "The remaining notes are on the crystal's structure and ground state.", "r²SCAN leaves the 4f electron of trivalent Ce at the Fermi level, which can make an insulator a metal. A partly filled 4f shell has several states in r²SCAN, and a calculation can end in one that is up to 0.1 eV per atom above the lowest."], "caution": "Some of these results are doubtful; see the notes after them.", "structure": {"cell": {"a": 8.441, "c": 23.146}, "sites": [["K", "9d", 0.5, 0, 0.5], ["Ce", "3a", 0, 0, 0], ["Bi", "9e", 0.5, 0, 0], ["Se", "6c", 0, 0, 0.2615], ["Se", "18h", 0.1628, 0.8372, 0.0694]], "relaxed_in": "r²SCAN+rVV10", "starting_structure": "a calculated one from the Alexandria database"}, "values": {"gap_slope_with_pressure_meV_per_GPa": -13.9, "gap_slope_with_log_volume_eV": 0.44, "least_direct_gap_slope_with_log_volume_eV": 0.43, "hydrostatic_bulk_modulus_GPa": 31.5}, "ground_state": {"method": "r²SCAN+rVV10", "program": "dft", "energy_above_hull_meV_per_atom": 30, "band_gap_eV": 1.11, "band_gap_with_spin_orbit_eV": 1.02, "magnetic_order": "none"}, "notes_on_the_results": {"notes": ["With 2% less and more volume (steps of 0.02 in ln V), and the shape and atoms relaxed, the pressure changes by +0.66 and −0.60 GPa, which is a bulk modulus of 31.5 GPa. Each 1% of volume changes a by 0.25% and c by 0.51%.", "The r²SCAN+rVV10 gap changes by −9 meV when squeezed and by +8 meV when stretched, so dE/d ln V is 0.44 eV and dE/dP is −13.9 meV per GPa.", "The least direct gap changes by −9 meV when squeezed and by +8 meV when stretched, so its dE/d ln V is 0.43 eV and its dE/dP is −13.8 meV per GPa.", "A slope of under 1 eV in the volume is within the method's error, so even its sign is unsure.", "The remaining notes are on the crystal's structure and ground state.", "Spin–orbit coupling narrows the gap in r²SCAN+rVV10 little, if at all. In our tests on such compounds of Pb, Bi or Po, that gap was typically 20 to 30% narrower than HSE06's, which may itself be too wide.", "Its Ce comes out tetravalent, with no moment, which is doubtful in a compound without N, O, F or Cl: in our tests Ce was trivalent in all 30 such compounds that had a gap and a measured structure, though most of their formulas ask for that. So the real crystal, if it exists, may have moments on Ce, and then a narrower gap or none, whatever the method's usual error."]}, "run_times": {"this_property": ["r²SCAN+rVV10 relaxation in a fixed cell, 5 runs (15 atoms, 108 k-points): from 12 s (1 step) to 53 s (3 steps) on 16 vCPUs (Intel Xeon), summing to 2.2 min.", "r²SCAN+rVV10 single point with band energies, 3 runs (15 atoms, 25 k-points, bands at 26 k-points): 8 to 31 s each on 16 vCPUs (Intel Xeon), summing to 48 s.", "Together these used 48 vCPU-minutes."]}}